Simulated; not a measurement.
{"fragment": "H2", "formula": "H2", "covered_by": "CH*, 6 in the cell, or 4.8 a nm²", "face": "tetragonal WSi₂(112)", "about": "Part of a network of reactions for the thermal atomic layer deposition of WSi2 on itself. The slab was cut from the crystal at rev-vdW-DF2's lattice (a = 3.226, c = 7.858 Å), and is 8.4 Å thick, with its lowest 57% of atoms held and Si outermost. In rev-vdW-DF2 it had the lowest surface energy of 19 endings of 9 low-index faces that aren't polar, each in its smallest cell, at chemical potentials midway between those of the film's equilibria with its two neighbouring solids. In rev-vdW-DF2's tests of this slab with Cl, CO and an adatom, a finer k-mesh than the energies' moved an energy of adsorption by up to 0.005 eV (0.3%), a wider cell (where the site was the same) by 0.04 eV (2.4%), and more held layers by 0.09 eV (5.5%), where the percentages are of those energies' mean size. Its outer atoms shift off their symmetric places, in patterns that lie within 0.02 eV a cell of one another. The film is taken to be this form of the crystal, though it may grow in another, or be amorphous.", "method": "Plane-wave PAW DFT in our DFT code. rev-vdW-DF2 made the structures and vibrations, from starts that learned potentials proposed, and r²SCAN+rVV10, optB88-vdW and RPBE are single points on those structures. optB88-vdW is close kin to rev-vdW-DF2, so their agreement shows little. RPBE has no dispersion, so it binds large fragments too weakly, to the slab and to each other. A star marks what is adsorbed. Energies are electronic, with no zero-point energy unless they say so. PET-MAD ran with D3 dispersion. The slab is W24Si60, with its lowest 48 atoms held, in a cell of 1.24 nm² by 25 Å, with a dipole correction. Its k-mesh is 2×2 shifted for structures and 3×3 for energies, which are extrapolated from a Gaussian smearing of 0.2 eV. Each energy had a search for lower electronic states. rev-vdW-DF2's also tested for a magnet, and the other methods have spin only where it found one. In a bond or a structure the slab's atoms are marked (s) and the layer's (l), and z is from the slab's highest atom under the layer alone. Atoms count as bonded within 1.22 times the sum of their covalent radii plus 0.1 Å, and hollows of different stacking aren't told apart. Wavenumbers are with the slab held still, so by the reduced mass the stretch of a bond to one of its atoms is too low, by up to about half where that atom is much the lighter. The layer is held still too, so the stretch of a heavy atom's bond to one of its light atoms can be several times too low. The layer's copies are spectators, and whatever the equation names is added to them. Every structure has that same count, which stay whole on the slab but are arranged anew, and its energy is taken against the layer alone, as its own search arranged it, which needn't be the lowest way. What is added can squeeze the spectators into the rest of a small cell, which can cost more than on a wide face at this coverage. Only a metal atom that is added, bare or in a complex, may bond to spectators, and not if one of its ligands is their like. Any other bond to one counts as another species, and so as another step. Whether such a layer would form, or last at a process's temperature, isn't tested here.", "the_layer_alone_in_rev-vdW-DF2": {"copies_by_their_bonds": {"C to 2 Si and 1 W": 4, "C to 3 Si": 2}, "it_rebuilds_the_face": "It moves atoms of the slab by up to about 1.0 Å."}, "known_errors": ["Against 9 binding energies of H, O and small molecules on Ru, Rh and Ir, derived from measurements, the mean absolute error was 0.33 eV (29% of the mean size) in rev-vdW-DF2, 0.49 (43%) in r²SCAN+rVV10, 0.33 (29%) in optB88-vdW and 0.29 (25%) in RPBE. In rev-vdW-DF2, all of them were too strong. RPBE's error is mostly that of NH₃ and two alkanes, which it binds too weakly or not at all. In rev-vdW-DF2, 7 differences between them of over 0.2 eV (0.61 on average) were 25% off, and 100% had the right sign. So rev-vdW-DF2 missed our pass mark (0.2 eV and 25%, with differences under 50% off and 85% right in sign). Trends between faces are barely tested. No measured case had a halogen, a precursor or a large ligand, or was on Mo or a compound.", "That check is of clean faces. Among spectators only two values were checked, water's binding among O on Ru and CO's barrier to burning among O on Rh (with 0.44 of a layer, against the measured 0.5), and the mean absolute error was 0.18 eV (20% of the mean size) in rev-vdW-DF2, 0.33 (37%) in r²SCAN+rVV10, 0.18 (21%) in optB88-vdW and 0.27 (30%) in RPBE. These are too few for a pass.", "A lower arrangement may exist. A fragment that is no step's reactant has seldom had such a start.", "Of 161 random states and tops on covered faces, a search twice as long from another seed found one lower by over 0.1 eV for 29 (18%), by 1.12 eV at most, and only a higher one for 25. It found one for 1 of the 2 that had none.", "In 14 random cases with no spin in the narrower cells, VASP's r²SCAN+rVV10 gave the saddles' heights over their two ends within 0.008 eV of this program's on average (1.0% of their mean size), and 0.04 eV at worst."], "search": "The learned potential PET-MAD relaxed 112 starts, and then 64 changes to the lowest. The starts brought the free molecule down onto the layer or into a hole in it, or took its poses from the clean face, so a lower form may lie behind a barrier. Some were set aside, as two spectators came within bonding distance (1 start). Another learned potential relaxed the lowest again. DFT relaxed 5 of the proposed structures.", "reaction": "H2(g) → H2*", "its_energy_eV": {"covered": {"rev-vdW-DF2": -0.08, "r²SCAN+rVV10": -0.08, "optB88-vdW": -0.1, "RPBE": 0.03, "range": "0.13 eV, of values near zero (0.02 eV without RPBE)", "signs": "too near zero to tell"}, "clean": {"rev-vdW-DF2": -0.06, "r²SCAN+rVV10": -0.06, "optB88-vdW": -0.08, "RPBE": 0.02}}, "rise_from_the_clean_face_eV": {"rev-vdW-DF2": -0.02, "r²SCAN+rVV10": -0.02, "optB88-vdW": -0.02, "RPBE": 0.01, "range": "0.03 eV, of values near zero (0.00 eV without RPBE)", "signs": "too near zero to tell"}, "in_rev-vdW-DF2": {"bonded": "it lies clear of the slab", "bonded_on_the_clean_face": "no bond to the slab", "bonds_to_the_slab_Å": "none, and the nearest contact is 3.25 Å", "own_bonds_Å": {"H1–H2": 0.75}, "bader_charge_e": -0.01, "bader_charges_e": {"H1": -0.01, "H2": 0.0}, "work_function_eV": {"the_layer_alone": 4.04, "with_it": 4.05}, "wavenumbers_cm-1": "47 91 125 143 195 4248", "to_the_nearest_spectators_Å": ["H2–C(l) 2.98", "H1–H(l) 3.13", "H2–C(l) 4.75"], "structure_Å": "H1 0.00 0.00 2.65; H2 -0.29 -0.49 2.16; C(l) -1.85 -2.39 0.48; H(l) -1.90 2.04 1.23; C(l) -4.60 -0.95 0.21"}, "notes_on_the_results": {"doubts": ["H2*, with the layer, moves an atom of the slab by about 1.01 Å, so it doesn't simply lie on the face as that was cut."]}, "run_times": ["a search for a fragment's layers with the learned potential PET-MAD (120 atoms): 2,412 s on 16 vCPUs (AMD EPYC).", "anneals by molecular dynamics, and relaxations with a learned potential, and not DFT (96 atoms): 103 s on one shared H100.", "relaxations with a learned potential, and not DFT, 2 runs (96 to 98 atoms): 1 to 2 s each on one shared H100.", "rev-vdW-DF2 relaxation of a slab in our DFT code, 9 runs (96 to 98 atoms): 89 to 380 s each on 16 vCPUs (AMD EPYC, Intel Xeon).", "rev-vdW-DF2 single point on a slab in our DFT code, with a search for lower electronic states, 3 runs (96 to 98 atoms): 31 to 376 s each on 16 vCPUs (AMD EPYC).", "a search for a fragment's poses with the learned potential PET-MAD (86 atoms): 230 s on 16 vCPUs (AMD EPYC).", "a search for a fragment's poses among spectators with the learned potential PET-MAD (98 atoms): 563 s on 16 vCPUs (Intel Xeon).", "r²SCAN+rVV10 single point on a slab in our DFT code, with a search for lower electronic states, 2 runs (96 to 98 atoms): 144 to 193 s each on 16 vCPUs (AMD EPYC, Intel Xeon).", "optB88-vdW single point on a slab in our DFT code, with a search for lower electronic states, 2 runs (96 to 98 atoms): 61 to 67 s each on 16 vCPUs (AMD EPYC, Intel Xeon).", "RPBE single point on a slab in our DFT code, with a search for lower electronic states, 2 runs (96 to 98 atoms): 56 to 122 s each on 16 vCPUs (AMD EPYC, Intel Xeon).", "rev-vdW-DF2 force constants of an adsorbate by finite differences in our DFT code (98 atoms): 268 s on 16 vCPUs (Intel Xeon)."]}